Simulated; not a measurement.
{"formula": "Sr2InAlS5", "space_group": "Cmc2_1", "property": "Seebeck coefficient against doping and temperature", "of": {"carriers": "electrons"}, "method": {"name": "Boltzmann equation at a constant relaxation time, on HSE06's bands with spin–orbit coupling, as our own script fitted them to its levels and r²SCAN's", "program": "The DFT code and BoltzTraP2 26.3.1", "known_error": "In our only tests with gaps over 1 eV in r²SCAN, on three oxides and TiCoSb, whose gaps reach 2.2 eV, it fell short of all 14 measured coefficients, typically by a third. Our checks add no k-points between the lines that a note describes, so a value can occasionally be off by several times what they show, above all where many bands cross near an edge, as in a supercell."}, "notes": ["Each mass is that of one parabolic band with as many electrons and the same conductivity or Seebeck coefficient.", "The values without an axis are for grains of all orientations side by side.", "While one sign of carrier conducts, the coefficient depends on how the relaxation time changes with energy, and not on its length. The second set of values has scattering in proportion to the density of states, which in doped crystals missed measurements by more, nearly always falling short, and sometimes had the wrong sign.", "Doping only moves the Fermi level in the static crystal's bands, which is crude at 10²¹ per cm³. Phonon drag and polarons are left out, and whether the crystal can be so doped or so heated isn't calculated.", "The remaining notes are on the crystal's structure and ground state.", "The gap in r²SCAN is typically 20 to 30% too narrow, by our tests."], "values": {"net_doping_per_cm3": [1e+18, 1e+19, 1e+20, 1e+21], "seebeck_coefficient_microvolt_per_K": {"300 K": [-367, -182, -74, -53], "600 K": [-495, -305, -166, -92], "900 K": [-606, -411, -241, -118]}, "seebeck_coefficient_with_scattering_by_density_of_states_microvolt_per_K": {"300 K": [-315, -132, 0, -12], "600 K": [-406, -212, -45, 1], "900 K": [-479, -283, -102, -9]}, "seebeck_coefficient_by_axis_microvolt_per_K": {"a": {"300 K": [-370, -185, -76, -66], "600 K": [-503, -313, -175, -109], "900 K": [-621, -426, -257, -135]}, "b": {"300 K": [-365, -180, -66, -30], "600 K": [-481, -289, -141, -59], "900 K": [-574, -378, -206, -85]}, "c": {"300 K": [-362, -177, -79, null], "600 K": [-495, -306, -172, null], "900 K": [-602, -407, -236, -95]}}, "conductivity_over_relaxation_time_1e18_per_ohm_m_s": {"300 K": [0.075, 0.73, 5.8, 30], "600 K": [0.061, 0.59, 4.8, 28], "900 K": [0.045, 0.44, 3.9, 26]}, "conductivity_over_relaxation_time_by_axis_1e18_per_ohm_m_s": {"a": {"300 K": [0.11, 1.1, 9.3, 52], "600 K": [0.095, 0.93, 7.8, 52], "900 K": [0.073, 0.72, 6.6, 50]}, "b": {"300 K": [0.064, 0.62, 4.7, 17], "600 K": [0.049, 0.48, 3.6, 15], "900 K": [0.032, 0.32, 2.6, 13]}, "c": {"300 K": [0.049, 0.47, 3.4, 22], "600 K": [0.038, 0.37, 3.0, 19], "900 K": [0.028, 0.28, 2.4, 16]}}, "fermi_level_above_the_conduction_band_bottom_eV": {"300 K": [-0.04, 0.03, 0.17, 0.35], "600 K": [-0.16, -0.03, 0.12, 0.33], "900 K": [-0.32, -0.14, 0.06, 0.3]}, "conductivity_mass_in_electron_masses": {"300 K": [0.37, 0.38, 0.49, 0.94], "600 K": [0.46, 0.47, 0.59, 0.99], "900 K": [0.63, 0.64, 0.73, 1.1]}, "seebeck_mass_in_electron_masses": {"300 K": [0.37, 0.38, 0.55, 1.8], "600 K": [0.51, 0.53, 0.76, 1.6], "900 K": [0.79, 0.81, 0.98, 1.5]}, "highest_power_factor_over_relaxation_time_1e10_W_per_m_K2_s": {"300 K": 8.7, "600 K": 25, "900 K": 38}, "doping_at_that_power_factor_per_cm3": {"300 K": 8e+20, "600 K": 8e+20, "900 K": 7e+20}, "seebeck_coefficient_at_that_power_factor_microvolt_per_K": {"300 K": -59, "600 K": -103, "900 K": -135}, "with_a_coefficient_of_at_least_100_microvolt_per_K": {"highest_power_factor_over_relaxation_time_1e10_W_per_m_K2_s": {"300 K": 2.6}, "doping_at_that_power_factor_per_cm3": {"300 K": 2e+19}, "seebeck_coefficient_at_that_power_factor_microvolt_per_K": {"300 K": -124}}, "gap_of_these_bands_eV": 3.01}, "structure": {"cell": {"a": 3.877, "b": 17.774, "c": 12.196}, "sites": [["Sr", "4a", 0, 0.1128, 0], ["Sr", "4a", 0, 0.1242, 0.3657], ["In", "4a", 0, 0.2164, 0.6502], ["Al", "4a", 0, 0.4386, 0.2406], ["S", "4a", 0, 0.0476, 0.6396], ["S", "4a", 0, 0.2865, 0.0078], ["S", "4a", 0, 0.3161, 0.2968], ["S", "4a", 0, 0.3557, 0.6791], ["S", "4a", 0, 0.4984, 0.3992]], "relaxed_in": "r²SCAN", "starting_structure": "a calculated one from the Alexandria database"}, "ground_state": {"method": "r²SCAN", "program": "dft", "energy_above_hull_meV_per_atom": 23, "magnetic_order": "none"}, "notes_on_the_results": {"notes": ["The bands are r²SCAN's, corrected by a fit to HSE06's own levels at 36 k-points. Near the edges the fit misses a point that is left out of it by about 6 meV, on average.", "The bands have a gap of 3.01 eV, against a gap of 2.47 eV in r²SCAN with spin–orbit coupling.", "The sums count the calculated bands' states within 1.2 eV of the band edges, with BoltzTraP2's limit on the Fermi function's argument (fd._FD_XMAX) set to 60. For the second set, our script finds the mean squared velocity at each energy in bins of 0.005 meV, on up to eight randomly shifted k-meshes.", "BoltzTraP2 interpolated the bands from 350 k-points that symmetry leaves distinct, and misses further points near the edges by about 2 meV. The crystal's lattice planes lie up to 12.2 Å apart, so each k-point near a band edge was put on a line of 12 across the zone, at right angles to those planes. As a check, the sums were repeated with lines of half as many, and with a Fourier series that is smoother from one line to the next, each time with other random shifts. That changes the given tables of Seebeck coefficients and conductivities by 5% or less, with a coefficient's size taken as at least 86 μV/K and at most 500. Any that it changes by over 5%, or doesn't give, is null, as is an axis's coefficient wherever its conductivity is. So is any mass or power factor that rests on one, or itself changes by over 10%, or whose best doping isn't settled.", "The highest power factor is sought among the dopings of 10¹⁷ to 10²¹ per cm³ that give the coefficient the carriers' own sign, and leave the Fermi level within 0.5 eV of the gap. At 300 K its coefficient is under 100 μV/K in size, so the carriers' own conduction of heat would leave a poor thermoelectric."]}, "run_times": {"this_property": ["r²SCAN+SOC single point with band energies, 6 runs (18 atoms, 24 k-points): from 11 s (bands at 4 k-points) to 2.2 min (bands at 57 k-points) on 16 vCPUs, summing to 5.0 min.", "Gaussian-process model of a hybrid's correction to the bands, 3 runs: 2 to 3 s each on 4 vCPUs (AMD EPYC), summing to 7 s.", "HSE06+SOC single point with band energies, 2 runs (18 atoms, 10 k-points, light settings): 5.0 min (bands at 12 k-points) and 12 min (bands at 18 k-points) on 16 vCPUs (Intel Xeon).", "r²SCAN+SOC single point with band energies, 2 runs (18 atoms, 24 k-points, bands at 108 k-points): 3.1 to 3.9 min each on 16 vCPUs (Intel Xeon).", "BoltzTraP2, band interpolation and Boltzmann transport, 3 runs (18 atoms, 34 bands): from 22 s (236 irreducible k-points) to 30 s (350 irreducible k-points) on 4 vCPUs (AMD EPYC), summing to 76 s.", "Together these used 8.0 vCPU-hours."]}}